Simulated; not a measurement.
{"formula": "Sc0.25Zr0.75Ni2Sn", "space_group": "Fm-3m", "property": "random alloy", "of": {"alloy": "Sc1-xZrxNi2Sn", "x": 0.75}, "method": {"name": "r²SCAN on a special quasirandom cell of 64 atoms, at 0 K and without the entropy of mixing", "program": "The DFT code, and icet 4.0 for the arrangement", "known_error": "We have no test on such alloys, and in our tests on eight alloys of two metals, the mixing energy missed the measured or fitted one by 17 meV per atom on average, and by 48 in Cu–Au."}, "notes": ["Neither end member was found to have moments, and the cell was calculated without spin.", "The cell holds only 4 Sc atoms, so it is a rough stand-in for a random alloy.", "The distances are means over each shared site's 8 nearest atoms.", "r²SCAN puts grey tin, the reference for Sn, about 0.1 eV per atom too far below white tin, the metal (against the real difference in Mehl et al., arXiv:2010.07168). So a metal's formation energy can be about 0.1 eV too high for each Sn atom, as our fit to measured intermetallics also finds, with a wide scatter. That changes its energy above the hull only where elemental Sn is a competing phase."], "values": {"mixing_energy_meV_per_atom": -0.7, "interaction_parameter_eV_per_shared_site": -0.015, "formation_energy_eV_per_atom": -0.505, "density_g_per_cm3": 8.57, "volume_Å3_per_atom": 15.29, "volume_above_vegards_law_percent": 0.2, "mean_nearest_neighbour_distances_Å": {"Sc–Ni": 2.75, "Zr–Ni": 2.7}}, "structure": {"cell": {"a": 6.254}, "sites": [[{"Sc": 0.25, "Zr": 0.75}, "4a", 0, 0, 0], ["Ni", "8c", 0.25, 0.25, 0.25], ["Sn", "4b", 0.5, 0.5, 0.5]], "relaxed_in": "r²SCAN", "starting_structure": "one between the relaxed ScNi2Sn and Ni2ZrSn, both begun in the structure of ScNi2Sn, which is a measured one from the Crystallography Open Database"}, "ground_state": {"method": "r²SCAN", "program": "dft", "energy_above_hull_meV_per_atom": 62}, "notes_on_the_results": {"notes": ["Among measured and predicted phases the hull is of ZrNiSn (F-43m), ScNi4Sn (F-43m), Zr2Ni7 (C2/m) and Ni3Sn2 (Pnma), and lies 63 meV per atom below the end members in this structure, from which the mixing energy is taken.", "The mixing energy takes the end members on the cell's own k-points, and would be −0.8 meV per atom with them on their usual meshes. In our tests on small cells of metals, the k-points left errors of up to 4 meV per atom in the mixing energy.", "The structure is the supercell's average, in ScNi2Sn's symmetry, and the atoms lie up to 0.11 Å from its sites. A learned potential took the relaxation's first steps, and DFT finished it.", "The formation energy is relative to ω-Zr (lower in r²SCAN than its usual form), hcp Sc (ferromagnetic in r²SCAN, unlike the real metal; the moments lower that metal by about 40 meV per Sc atom), ferromagnetic fcc Ni and grey Sn."]}, "run_times": {"this_property": ["r²SCAN single point, 10 runs: from 5 s (4 atoms, 5×5×5 k-mesh, spin-polarised) to 11 s (8 atoms, 256 k-points, spin-polarised, light settings) on 4 vCPUs (AMD EPYC), summing to 75 s.", "r²SCAN relaxation, 2 runs (4 atoms): 7 s (9×9×9 k-mesh, 5 steps) and 13 s (15×15×15 k-mesh, 4 steps) on 4 vCPUs (AMD EPYC).", "r²SCAN single point with band energies (4 atoms, 9×9×9 k-mesh, bands at 132 k-points): 6 s on 4 vCPUs (AMD EPYC).", "r²SCAN single point with density of states (4 atoms, 13×13×13 k-mesh): 6 s on 4 vCPUs (AMD EPYC).", "r²SCAN+SOC single point with density of states (4 atoms, 13×13×13 k-mesh): 11 s on 16 vCPUs (Intel Xeon).", "The learned potential PET-OMat, first guess at the structure, which DFT may not use (4 atoms): 7 s on 4 vCPUs (AMD EPYC).", "r²SCAN single point, 6 runs (4 atoms): from 4 s (5×5×5 k-mesh, spin-polarised) to 18 s (1,536 k-points) on 4 vCPUs (AMD EPYC), summing to 55 s.", "r²SCAN single point (64 atoms, 96 k-points): 3.7 min on 16 vCPUs (AMD EPYC).", "r²SCAN relaxation, 2 runs (4 atoms, 4 steps): 7 s (9×9×9 k-mesh) and 11 s (15×15×15 k-mesh) on 4 vCPUs (AMD EPYC).", "r²SCAN relaxation (64 atoms, 48 k-points, 4 steps): 2.8 min on 16 vCPUs (AMD EPYC).", "r²SCAN single point with band energies (4 atoms, 9×9×9 k-mesh, bands at 132 k-points): 8 s on 4 vCPUs (AMD EPYC).", "The learned potential PET-MAD, relaxations of the shaken end members, with the choice of their supercell (64 atoms): 28 s on 4 vCPUs (AMD EPYC).", "icet and the learned potential PET-MAD, search for a special quasirandom structure, and its relaxation to start DFT from (64 atoms): 21 s on 4 vCPUs (AMD EPYC).", "Together these used 2.0 vCPU-hours.", "Of these, the runs added for a random alloy's supercell (methods run: r²SCAN, a learned potential) used 2.0 vCPU-hours.", "A calculation may also rest on runs that weren't added for it.", "Its runs, timed or not, include those on its pure end members."]}}